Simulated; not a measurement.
{"formula": "K2NiP2", "space_group": "Cmcm", "property": "orbital make-up of the electronic states", "method": {"name": "r²SCAN, with Löwdin's projections of the states", "program": "our DFT code", "known_error": "In our tests on 61 crystals, our DFT code and VASP agreed within 0.05 eV on a centre and 1 point on a share nine times in ten, but another choice of orbitals often changes a share by 10 to 60% of itself, and typically moves a centre by 0.1 eV, or by 0.3 for an early metal's d and 0.7 for a metal's p."}, "notes": ["Our DFT code projects the states on free atoms' orbitals, made orthogonal by Löwdin's method, and our own script averages over energy, so counts and shares are approximate.", "A shell's centre is the mean energy of the middle 80% of its filled states, over all its element's atoms, and its marks are the means around their 10% and 90% points. Its count includes its share of the bonds, so a formally empty shell has one too.", "Energies are from the valence-band top, and states are counted down to −12 eV, or −17 for K 3p and P 3p. A shell may have gaps between its marks, so its centre is a mean and needn't be a level. Weight in a distant band can pull a mark far out, and the centre too.", "The shares of the highest filled and the lowest empty state are means over any states that are degenerate with them. Those within 0.3 eV can differ, since a flatter band nearby can outweigh that state.", "The rest of the states lies in shells that aren't named, such as most elements' outer s, or in no orbital, as between the atoms. Most metals' empty p shells aren't projected on, so their neighbours' counts and shares take in part of that weight."], "structure": {"cell": {"a": 6.407, "b": 13.724, "c": 5.55}, "sites": [["K", "4c", 0, 0.2125, 0.25], ["K", "4c", 0, 0.5843, 0.25], ["Ni", "4a", 0, 0, 0], ["P", "8g", 0.1698, 0.8998, 0.25]], "relaxed_in": "r²SCAN", "starting_structure": "a measured one from the Crystallography Open Database"}, "values": {"filled_shells": {"K 3p": {"electrons_per_atom": 6.0, "centre_eV": -15.42, "lower_mark_eV": -15.7, "upper_mark_eV": -15.2}, "Ni 3d": {"electrons_per_atom": 8.9, "centre_eV": -1.69, "lower_mark_eV": -3.7, "upper_mark_eV": -0.7}, "P 3p": {"electrons_per_atom": 4.0, "centre_eV": -3.43, "lower_mark_eV": -6.7, "upper_mark_eV": -1.1}}, "shares_within_0.3_eV_of_the_valence_band_top_percent": {"Ni 3d": 82, "P 3p": 12, "the rest": 6}, "shares_within_0.3_eV_of_the_conduction_band_bottom_percent": {"P 3p": 61, "Ni 3d": 18, "the rest": 21}, "shares_of_the_highest_filled_state_percent": {"Ni 3d": 86, "P 3p": 11, "the rest": 3}, "shares_of_the_lowest_empty_state_percent": {"P 3p": 66, "Ni 3d": 13, "the rest": 21}}, "ground_state": {"method": "r²SCAN", "program": "our DFT code", "energy_above_hull_meV_per_atom": 0, "magnetic_order": "none"}, "notes_on_the_results": {"notes": ["The highest energy at which K 3p holds most of the states is −15.15 eV, and the next band begins 1.50 eV above that.", "The remaining notes are on the crystal's structure and ground state.", "At its size, the gap in r²SCAN is typically 20 to 40% too narrow, by our tests, and can be under half the real one."]}, "run_times": {"this_property": ["Our DFT code, r²SCAN single point with density of states (10 atoms, 150 k-points, 10×10×10 k-mesh for the density of states): 18 s on 16 vCPUs (AMD EPYC)."]}}